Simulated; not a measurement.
{"formula": "NbS3", "space_group": "P-1", "property": "Seebeck coefficient against doping and temperature", "of": {"carriers": "holes"}, "method": {"name": "Boltzmann equation at a constant relaxation time, on r²SCAN's bands with spin–orbit coupling and without rVV10", "program": "The DFT code and BoltzTraP2 26.3.1", "known_error": "In our tests on 18 doped crystals with gaps under 1 eV in r²SCAN, it missed 76 measured coefficients by 24 μV/K in the median, and nine in ten by under 100. Our checks add no k-points between the lines that a note describes, so a value can occasionally be off by several times what they show, above all where many bands cross near an edge, as in a supercell."}, "notes": ["The undoped values hang on the gap, and the coefficient above all on the assumption that electrons and holes have the same relaxation time. At 300 K they hold only for a perfect crystal, since a real one's defects can outnumber so few carriers.", "Each mass is that of one parabolic band with as many holes and the same conductivity or Seebeck coefficient. Those are of the holes alone, and count the undoped crystal's own among them.", "The values without an axis are for grains of all orientations side by side. In so low a symmetry the axes are the conductivity's principal ones, which are found anew at each doping and temperature.", "While one sign of carrier conducts, the coefficient depends on how the relaxation time changes with energy, and not on its length. The second set of values has scattering in proportion to the density of states, which in doped crystals missed measurements by more, nearly always falling short, and sometimes had the wrong sign.", "The highest power factor is sought among the dopings of 10¹⁷ to 10²¹ per cm³ that give the coefficient the carriers' own sign, and leave the Fermi level within 0.5 eV of the gap.", "Doping only moves the Fermi level in the static crystal's bands, which is crude at 10²¹ per cm³. Phonon drag and polarons are left out, and whether the crystal can be so doped or so heated isn't calculated."], "caution": "Some of these results are doubtful; see the notes after them.", "values": {"net_doping_per_cm3": [1e+18, 1e+19, 1e+20, 1e+21], "seebeck_coefficient_microvolt_per_K": {"300 K": [681, 484, 287, 102], "600 K": [-236, 256, 346, 155], "900 K": [-241, -204, 182, 179]}, "seebeck_coefficient_with_scattering_by_density_of_states_microvolt_per_K": {"300 K": [643, 452, 257, 83], "600 K": [-427, -252, 301, 142], "900 K": [-309, -312, -149, 164]}, "seebeck_coefficient_by_axis_microvolt_per_K": {"best conducting": {"300 K": [678, 480, 284, 101], "600 K": [-501, 367, 354, 166], "900 K": [-394, -400, 280, 189]}, "second": {"300 K": [685, 487, 289, 107], "600 K": [-93, 496, 341, 140], "900 K": [-103, -49, 342, 160]}, "third": {"300 K": [684, 494, 294, 86], "600 K": [396, -351, 320, 174], "900 K": [289, 320, -270, 202]}}, "conductivity_over_relaxation_time_1e18_per_ohm_m_s": {"300 K": [0.013, 0.13, 1.3, 11], "600 K": [0.14, 0.14, 0.99, 8.7], "900 K": [1.2, 1.0, 1.1, 7.3]}, "conductivity_over_relaxation_time_by_axis_1e18_per_ohm_m_s": {"best conducting": {"300 K": [0.02, 0.2, 1.9, 15], "600 K": [0.22, 0.19, 1.5, 13], "900 K": [2.1, 1.8, 1.5, 12]}, "second": {"300 K": [0.018, 0.18, 1.7, 14], "600 K": [0.14, 0.15, 1.3, 11], "900 K": [1.0, 0.99, 1.1, 8.6]}, "third": {"300 K": [0.0026, 0.026, 0.26, 2.2], "600 K": [0.06, 0.093, 0.21, 1.8], "900 K": [0.33, 0.37, 0.69, 1.8]}}, "undoped_seebeck_coefficient_microvolt_per_K": {"300 K": -450, "600 K": -288, "900 K": -245}, "undoped_seebeck_coefficient_with_scattering_by_density_of_states_microvolt_per_K": {"300 K": -790, "600 K": -426, "900 K": -308}, "undoped_seebeck_coefficient_by_axis_microvolt_per_K": {"best conducting": {"300 K": -836, "600 K": -497, "900 K": -393}, "second": {"300 K": -264, "600 K": -162, "900 K": -109}, "third": {"300 K": 507, "600 K": 345, "900 K": 285}}, "undoped_conductivity_over_relaxation_time_1e18_per_ohm_m_s": {"300 K": 0.00065, "600 K": 0.15, "900 K": 1.2}, "undoped_conductivity_over_relaxation_time_by_axis_1e18_per_ohm_m_s": {"best conducting": {"300 K": 0.001, "600 K": 0.26, "900 K": 2.1}, "second": {"300 K": 0.00066, "600 K": 0.15, "900 K": 1.1}, "third": {"300 K": 0.00028, "600 K": 0.055, "900 K": 0.33}}, "undoped_carriers_of_each_sign_per_cm3": {"300 K": 1.1e+16, "600 K": 3e+18, "900 K": 2.5e+19}, "fermi_level_below_the_valence_band_top_eV": {"300 K": [-0.15, -0.09, -0.03, 0.06], "600 K": [-0.28, -0.23, -0.11, 0.03], "900 K": [-0.32, -0.3, -0.2, -0.01]}, "conductivity_mass_in_electron_masses": {"300 K": [2.1, 2.1, 2.2, 2.6], "600 K": [2.8, 2.8, 2.9, 3.2], "900 K": [3.5, 3.5, 3.5, 3.9]}, "seebeck_mass_in_electron_masses": {"300 K": [4.3, 4.3, 4.3, 3.7], "600 K": [3.6, 3.6, 3.5, 3.2], "900 K": [3.0, 3.0, 3.0, 2.7]}, "highest_power_factor_over_relaxation_time_1e10_W_per_m_K2_s": {"300 K": 14, "600 K": 22, "900 K": 23}, "doping_at_that_power_factor_per_cm3": {"300 K": 4e+20, "600 K": 7e+20, "900 K": 1e+21}, "seebeck_coefficient_at_that_power_factor_microvolt_per_K": {"300 K": 176, "600 K": 184, "900 K": 182}, "gap_of_these_bands_eV": 0.47}, "structure": {"cell": {"a": 4.995, "b": 6.755, "c": 9.184, "alpha": 90.07, "beta": 97.19, "gamma": 90.02}, "sites": [["Nb", "2i", 0.2137, 0.0973, 0.3447], ["Nb", "2i", 0.2166, 0.6492, 0.3537], ["S", "2i", 0.0244, 0.6229, 0.8127], ["S", "2i", 0.0352, 0.133, 0.837], ["S", "2i", 0.26, 0.3661, 0.544], ["S", "2i", 0.2651, 0.8856, 0.5633], ["S", "2i", 0.3661, 0.8678, 0.1564], ["S", "2i", 0.3779, 0.3764, 0.1857]], "relaxed_in": "r²SCAN+rVV10", "starting_structure": "a calculated one from the Materials Project"}, "ground_state": {"method": "r²SCAN+rVV10", "program": "dft", "energy_above_hull_meV_per_atom": 21, "magnetic_order": "none"}, "notes_on_the_results": {"notes": ["The undoped crystal's own electrons and holes change the coefficient by 10 μV/K or more up to 10¹⁹ per cm³ at 600 K and up to 10²⁰ at 900 K, and the second set's often at heavier doping and lower temperature too. Those values, of which some even have their sign reversed, hang on the gap, and on giving electrons and holes the same relaxation time. r²SCAN usually makes a gap too narrow. HSE06 gives these bands a gap of 1.09 eV.", "The bands have a gap of 0.47 eV, against a gap of 0.47 eV without spin–orbit coupling.", "Within 0.3 eV of their top, the valence bands have maxima at a point near k = (−0.1, 0.28, 0.5) (2 valleys) and at the zone-boundary point k = (0.5, 0.5, −0.5) (one valley, 0.14 eV lower). Here k is in the reciprocal axes of the conventional cell. Valleys with a barrier of under 15 meV between them count as one. Where two bands cross, the interpolation can make the crossing look like a valley.", "The sums count the calculated bands' states within 1.2 eV of the band edges, with BoltzTraP2's limit on the Fermi function's argument (fd._FD_XMAX) set to 60. For the second set, our script finds the mean squared velocity at each energy in bins of 0.005 meV, on up to eight randomly shifted k-meshes.", "BoltzTraP2 interpolated the bands from 2,756 k-points that symmetry leaves distinct, and misses further points near the edges by about 1 meV. The crystal's lattice planes lie up to 9.1 Å apart, so each k-point near a band edge was put on a line of 16 across the zone, at right angles to those planes. As a check, the sums were repeated with lines of half as many, and with a Fourier series that is smoother from one line to the next, each time with other random shifts. That changes the given tables of Seebeck coefficients and conductivities by 1% or less, with a coefficient's size taken as at least 86 μV/K and at most 500.", "The remaining notes are on the crystal's structure and ground state.", "The crystal lies 21 meV per atom above another structure of this formula, one from the Materials Project in space group P2_1/m.", "In r²SCAN+rVV10, a gap as narrow as this crystal's is often half the real one, or less."]}, "run_times": {"this_property": ["r²SCAN single point, 2 runs (16 atoms): 10 s (36 k-points) and 17 s (128 k-points) on 4 vCPUs.", "r²SCAN single point with band energies, 2 runs (16 atoms, 84 k-points): 8 s (bands at 76 k-points) and 23 s (bands at 230 k-points) on 16 vCPUs.", "r²SCAN single point with band energies, 2 runs (16 atoms, 84 k-points): 12 s (bands at 30 k-points) and 19 s (bands at 15 k-points) on 4 vCPUs.", "r²SCAN+SOC single point with band energies, 13 runs (16 atoms, 72 k-points): from 23 s (bands at 68 k-points) to 4.7 min (bands at 240 k-points) on 16 vCPUs, summing to 28 min.", "BoltzTraP2, band interpolation and Boltzmann transport, 3 runs (16 atoms, 11 bands): from 21 s (1,380 irreducible k-points) to 70 s (2,756 irreducible k-points) on 4 vCPUs (AMD EPYC), summing to 2.2 min.", "BoltzTraP2, band interpolation and search for valleys (16 atoms, 11 bands, 599 irreducible k-points): 5 s on 4 vCPUs (AMD EPYC).", "Together these used 7.9 vCPU-hours."]}}